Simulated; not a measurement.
{"formula": "SnO2", "space_group": "Pa-3", "property": "point defect", "of": {"defect": "Nb on Sn's site"}, "method": {"name": "r²SCAN supercell at one k-point, searched from several starting structures in PBEsol, relaxed in VASP, given its energies by single points in our DFT code, corrected for its size, and set against HSE06's band edges", "program": "VASP 6.6.1 for the supercells' structures, with our DFT code for their energies, our DFT code for the band edges and the permittivity, and pydefect 0.10.1 for the correction", "known_error": "Twenty donors' levels were 0.15 eV from measured ones on average, but the seven deeper than 0.1 eV were 0.4 off and the worst 1.4; formation energies were 0.5 eV off for Schottky and Frenkel pairs, nearly all in halides, and a like calculation of neutral oxygen vacancies was 0.8 eV off. All those tests but the oxygen vacancies' had VASP's energies for the supercells, and not our DFT code's. The cells weren't relaxed again in our DFT code, which would usually change the energies only slightly."}, "notes": ["Charges from +1 to −1 were calculated, in a supercell of 96 atoms whose images lie 10.2 Å apart. There, at one mean-value k-point, away from Γ, VASP relaxed nine defect structures with PBEsol, and then, with r²SCAN, the best at each charge that the defect held. A relaxation stops, often at its first step in the second functional, once it is predicted to gain under 4 meV more in the first or 8 meV in the second, and that gain is counted. One that runs out of steps may have up to 50 meV left. The size correction (after Kumagai and Oba) uses a static permittivity of 21.", "The remaining notes are on the crystal's structure and ground state.", "The gap of an oxide of Zn, Cd, In or tetravalent Sn in r²SCAN is often half the real one."], "caution": "Some of these results are doubtful; see the notes after them.", "structure": {"cell": {"a": 5.101}, "sites": [["Sn", "4a", 0, 0, 0], ["O", "8c", 0.3397, 0.3397, 0.3397]], "relaxed_in": "r²SCAN", "starting_structure": "a calculated one from the Materials Project"}, "values": {"host_band_gap_eV": 2.57, "stable_charges": [1, 0], "further_charges_may_be_stable": true, "transition_levels": [{"charges": "+1/0", "above_valence_band_eV": 2.56, "below_conduction_band_eV": 0.01, "kind": "shallow donor"}], "formation_energy_with_fermi_level_at_valence_band_top_eV": {"+1": -2.38, "0": 0.18}, "formation_energy_with_fermi_level_in_mid_gap_eV": -1.1, "growth_for_these_energies": {"favours_the_defect": "most", "chemical_potentials_from_elements_at_0_K_eV": {"Nb": -4.49, "Sn": -0.81}, "in_equilibrium_with": ["solid SnNb₂O₆ from the Materials Project"]}}, "ground_state": {"method": "r²SCAN", "program": "our DFT code", "energy_above_hull_meV_per_atom": 99, "magnetic_order": "none"}, "notes_on_the_results": {"notes": ["Aligned by the mean electrostatic potential, HSE06's valence-band top lies 0.85 eV below r²SCAN's, and its conduction-band bottom 0.09 eV above r²SCAN's, whose gap is 1.62 eV with the supercell's settings. These values leave out spin–orbit coupling, which hardly changes the ground state's gap. Unless it is said below, a deep level stays put while those edges move, so its depth changes by that edge's shift.", "The formation energies and levels are from single points in our DFT code with r²SCAN, at the same k-point, on the structures that VASP relaxed: the perfect cell's and the defect's at a charge of +1. The elements' energies are our DFT code's too, as the chemical potentials are. The structures, the spins, the orbitals that decide which states count and the band masses are VASP's. So are r²SCAN's own gap and band edges above.", "The level (+1/0) is shallow: no deeper state of its electron was found by a search that began in PBEsol, and a hydrogen-like model with a calculated band mass of 0.18 free-electron masses binds it by under 0.01 eV.", "At a charge of +1, it has 7 O at 2.00 to 2.33 Å, where Sn had 6 O at 2.08 Å, and lies 0.3 Å off the site.", "Where Nb has a partly filled d or f shell, its levels are less sure, since r²SCAN misplaces such a shell. At a charge of −1 the extra electrons spread widely from each of the search's usual starting structures that settled in PBEsol, whose conduction band lies too low. So three distorted starting structures were relaxed again at a k-point where that band lies 1.59 eV higher. None gave a settled structure with those electrons localised in the gap. A DX centre isn't ruled out.", "O₂ is taken as no richer than at 1000 K and 1 bar, and all else is at 0 K. With the Fermi level less than 2.38 eV above the valence-band top its energy is below zero, so it would form until it had pushed the Fermi level back.", "Only the nearest neighbours are listed, so longer bonds may be left out. HSE06 often makes so wide a gap too narrow, by a few tenths of an eV or, in the widest, by over 2 eV, so levels may lie further from one edge or both than is given, and one just inside the true gap may be missed. The edges' error also passes into the formation energies of charged states, and of those with a shallow or localised carrier.", "The remaining notes are on the crystal's structure and ground state.", "The crystal lies 99 meV per atom above another structure of this formula, one from the Materials Project in space group P4_2/mnm."]}, "run_times": {"this_property": ["Our DFT code, r²SCAN single point (12 atoms, 5×5×5 k-mesh): 7 s on 4 vCPUs (Intel Xeon).", "Our DFT code, HSE06 single point with band energies (12 atoms, 5×5×5 k-mesh, bands at 1 k-point): 22 s on 16 vCPUs (Intel Xeon).", "Our DFT code, r²SCAN single point with band energies (12 atoms, 128 k-points, bands at 4 k-points): 6 s on 4 vCPUs (Intel Xeon).", "Our DFT code, r²SCAN DFPT Γ-point phonons, permittivity and Born charges with their ground state (12 atoms, 108 k-points, further k-points of its own for the field's response): 27 s on 16 vCPUs (AMD EPYC).", "pydefect, finite-size charge corrections, 9 runs: 2 to 3 s each on 4 vCPUs, summing to 21 s.", "Our DFT code, r²SCAN single point, 2 runs (96 atoms, 1 k-point): 9 s and 27 s (charged cell) on 4 vCPUs.", "Its runs, timed or not, include those on the perfect crystal, and any on an element, but not those behind its hull of competing phases."]}}